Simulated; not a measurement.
{"formula": "TeO2", "space_group": "Fdd2", "property": "point defect", "of": {"defect": "C on O's site"}, "method": {"name": "HSE06 supercell at one k-point, with the atoms held where r²SCAN left them after a search in PBEsol, and corrected for its size", "program": "VASP 6.6.1, with our DFT code for the band gap and the permittivities, and pydefect 0.10.1 for the correction"}, "notes": ["Charges from +4 to −2 were calculated, in a supercell of 54 atoms whose images lie 10.0 Å apart. There, at one mean-value k-point, away from Γ, VASP relaxed 27 defect structures with PBEsol, and then, with r²SCAN, the best at each charge that the defect held. A relaxation stops, often at its first step in the second functional, once it is predicted to gain under 4 meV more in the first or 8 meV in the second, and that gain is counted. One that runs out of steps may have up to 50 meV left. The size correction (after Kumagai and Oba) uses a static permittivity of 5 to 28 by axis.", "The remaining notes are on the crystal's structure and ground state.", "The gap in r²SCAN is typically 20 to 30% too narrow, by our tests."], "caution": "Some of these results are doubtful; see the notes after them.", "structure": {"cell": {"a": 8.207, "b": 10.389, "c": 4.496}, "sites": [["Te", "8a", 0, 0, 0], ["O", "16b", 0.1015, 0.1879, 0.9641]], "relaxed_in": "r²SCAN", "starting_structure": "a calculated one from the Alexandria database"}, "values": {"host_band_gap_eV": 4.4, "stable_charges": null, "transition_levels": [{"charges": "+4/+3", "above_valence_band_eV": 1.65, "below_conduction_band_eV": 2.75}, {"charges": "+3/0", "above_valence_band_eV": null, "below_conduction_band_eV": null}, {"charges": "0/-2", "above_valence_band_eV": 2.8, "below_conduction_band_eV": 1.6}]}, "ground_state": {"method": "r²SCAN", "program": "our DFT code", "energy_above_hull_meV_per_atom": 15, "magnetic_order": "none"}, "notes_on_the_results": {"notes": ["VASP then ran HSE06 on eight of the defect's structures and on the perfect cell, with the atoms held. Those are the states that were stable in r²SCAN or might become so, and the hybrid hasn't tested any other charge. The valence-band top is the perfect cell's highest level, moved by r²SCAN's step from its k-point to the true top, and the gap of 4.4 eV is HSE06's by our DFT code. These values leave out spin–orbit coupling, which narrows the ground state's gap by 0.04 eV.", "The study in r²SCAN has these doubts. The closed shell at a charge of +2 came out unstable beside a stable open one, from whose structure it wasn't started. So a lower form or spin of it may have been missed, and its energy and levels aren't settled. That charge may be the lowest in mid-gap, so the energy there isn't settled. The hybrid ran only on its structures, so a level beside a charge of +2 isn't settled here either.", "As the Fermi level rises through the gap, the defect's charge seems to go from +4 to +3, then 0, then −2. (+4/+3) lies 1.65 eV above the valence-band top and 2.75 eV below the conduction-band bottom. (+3/0) isn't settled, and came out 2.27 eV above the valence-band top and 2.13 eV below the conduction-band bottom. It takes more than one electron at once (negative U), and there the charge +2 lies 0.64 eV higher and +1 lies 0.21 eV higher. (0/−2) lies 2.80 eV above the valence-band top and 1.60 eV below the conduction-band bottom. It takes more than one electron at once (negative U), and there the charge −1 lies 0.29 eV higher.", "Counting from the valence-band top, the study from r²SCAN's energies, in the same gap, has (+4/+3) at 1.61 eV; (+3/0) at 2.17 eV; (0/−2) at 2.70 eV. Not all of that study's levels are settled.", "At a charge of −2, it has 3 Te at 2.00 to 2.33 Å, where O had 2 Te at 1.89 to 2.13 Å, and lies 0.4 Å off the site. At a charge of 0, it has 1 O at 1.23 Å and 1 Te at 2.28 Å, where O had 2 Te at 1.89 to 2.13 Å (of which 1 Te is now 2.21 Å away), and one O atom has moved 2.1 Å towards the defect's site. At a charge of +3, with one unpaired electron and 63% of the atoms' spin on one Te, it has 2 O at 1.23 to 1.35 Å, where O had 2 Te at 1.89 to 2.13 Å (of which 2 Te are now 2.19 to 3.57 Å away), and lies 1.4 Å off the site, and one O atom has moved 2.5 Å towards the defect's site. At a charge of +4, it has 2 O at 1.23 to 1.35 Å, where O had 2 Te at 1.89 to 2.13 Å (of which 2 Te are now 2.21 to 3.36 Å away), and lies 1.5 Å off the site, and one O atom has moved 2.3 Å towards the defect's site.", "At a charge of 0, HSE06 leaves a force of 1.8 eV/Å, net of any in the perfect cell, on an atom, so that state might gain up to some tenths of an eV by relaxing.", "At a charge of +4 at least one starting structure didn't settle, or rearranged the whole cell, and is left out.", "No charge more positive than +4 was calculated, though it may reach one, so a level may be missing. Only the nearest neighbours are listed, so longer bonds may be left out.", "HSE06 often makes so wide a gap too narrow, by a few tenths of an eV or, in the widest, by over 2 eV, so levels may lie further from one edge or both than is given, and one just inside the true gap may be missed.", "The remaining notes are on the crystal's structure and ground state.", "The crystal lies 15 meV per atom above another structure of this formula, a measured one (COD 1520934) in space group P2_12_12_1.", "Another structure of this formula, a measured one (COD 1530871) in space group P4_32_12, lies 14 meV per atom below the crystal."], "on_the_method": {"known_error": "Only two deep acceptors' levels were checked, which were 0.06 and 0.13 eV deeper than measured."}}, "run_times": {"this_property": ["Our DFT code, r²SCAN single point (6 atoms, 5×5×5 k-mesh): 5 s on 4 vCPUs (AMD EPYC).", "Our DFT code, HSE06 single point with band energies (6 atoms, 75 k-points, bands at 3 k-points): 23 s on 16 vCPUs (AMD EPYC).", "Our DFT code, r²SCAN single point with band energies (6 atoms, 7×7×7 k-mesh, bands at 4 k-points): 8 s on 4 vCPUs (AMD EPYC).", "Our DFT code, r²SCAN DFPT Γ-point phonons, permittivity and Born charges with their ground state (6 atoms, 5×5×5 k-mesh, further k-points of its own for the field's response): 11 s on 16 vCPUs (AMD EPYC).", "pydefect, finite-size charge corrections, 41 runs: 2 to 6 s each on 4 vCPUs (AMD EPYC), summing to 1.7 min.", "Its runs, timed or not, include those on the perfect crystal, and the semilocal search for the defect's structures."]}}